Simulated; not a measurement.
{"formula": "La5CuGa4", "space_group": "P4/mmm", "property": "relaxed structure and formation energy", "method": {"name": "r²SCAN", "program": "dft", "known_error": "On alloys and other crystals with few anions or none in our tests, it missed measured formation enthalpies by 0.05 eV per atom and volumes by 1.5% on average. Its competing phases and elements may have used any of our builds. Put on one zero, their energies agreed within 0.13 meV per atom in nine of ten, but about one magnetic run in fifty ended in another state."}, "notes": ["A learned potential took the relaxation's first steps, and DFT finished it. No distortion of lower symmetry was looked for, except any that an order of spins or orbitals brings, so the crystal may be unstable against one.", "The hull is built from a list of measured and predicted phases of these elements, in the same method. Most of those were relaxed by a learned potential and then loosely by DFT, which in a few left the potential's cell as it was.", "In our tests the cohesive energies of 22 transition metals missed by 0.4 eV per atom on average, and a compound carries its elements' errors in proportion.", "The states at the Fermi level are averaged over about 0.1 eV.", "A label such as La1 counts that element's sites, in the structure's order.", "The formation energy is relative to double hcp La, fcc Cu and α-Ga.", "Our list of phases has no other structure of this formula, so none was compared."], "values": {"formation_energy_eV_per_atom": -0.51, "energy_above_hull_meV_per_atom": 79, "cohesive_energy_eV_per_atom": 4.0, "band_gap_eV": 0.0, "states_at_fermi_level_per_eV_per_atom": 0.77, "unenhanced_sommerfeld_coefficient_mJ_per_K2_per_mol_of_atoms": 1.82, "density_g_per_cm3": 6.54, "volume_Å3_per_atom": 26.32, "magnetic_order": "none", "dimensions_of_bonding": 3, "is_polar": false, "nearest_neighbours_Å": {"La–Cu": 3.2, "La–Ga": 3.22}, "neighbours": {"La1": "8 Ga at 3.26 Å and 6 La (4 at 3.70 and 2 at 3.90 Å)", "La2": "8 Ga (4 at 3.27 and 4 at 3.28 Å) and 6 La (4 at 3.70, 1 at 3.86 and 1 at 3.90 Å)", "La3": "4 Cu at 3.20 Å, 4 Ga at 3.22 Å and 6 La (5 at 3.70 and 1 at 3.86 Å)", "Cu": "8 La at 3.20 Å [cube]", "Ga1": "8 La (4 at 3.26 and 4 at 3.27 Å)", "Ga2": "8 La (4 at 3.22 and 4 at 3.28 Å)"}, "shortest_distances_of_other_pairs_Å": {"Cu–Cu": 3.7, "Ga–Ga": 3.7, "Cu–Ga": 3.73}, "lowest_mixture_of_other_formulas": [{"formula": "LaGa", "space_group": "Cmcm", "share_of_atoms": 0.65, "formation_energy_eV_per_atom": -0.69, "structure_is_from": "the Materials Project"}, {"formula": "La5Ga3", "space_group": "P4/ncc", "share_of_atoms": 0.2, "formation_energy_eV_per_atom": -0.557, "structure_is_from": "the Materials Project"}, {"formula": "LaCu2", "space_group": "P6/mmm", "share_of_atoms": 0.15, "formation_energy_eV_per_atom": -0.195, "structure_is_from": "the Materials Project"}], "energy_above_that_mixture_meV_per_atom": 79}, "structure": {"cell": {"a": 3.701, "c": 19.216}, "sites": [["La", "1a", 0, 0, 0], ["La", "2g", 0, 0, 0.2028], ["La", "2g", 0, 0, 0.4038], ["Cu", "1d", 0.5, 0.5, 0.5], ["Ga", "2h", 0.5, 0.5, 0.1011], ["Ga", "2h", 0.5, 0.5, 0.306]], "relaxed_in": "r²SCAN", "before_relaxation": {"source": "a calculated one from the Alexandria database", "space_group": "P4/mmm", "cell": {"a": 3.72, "c": 19.084}, "sites": [["La", "1a", 0, 0, 0], ["La", "2g", 0, 0, 0.2017], ["La", "2g", 0, 0, 0.4025], ["Cu", "1d", 0.5, 0.5, 0.5], ["Ga", "2h", 0.5, 0.5, 0.1008], ["Ga", "2h", 0.5, 0.5, 0.3044]]}}, "notes_on_the_results": {"notes": ["No lower state came from starting with parallel or opposed spins."]}, "run_times": {"relaxation_and_ground_state": ["The learned potential PET-MAD, first guess at the structure, which DFT may not use (10 atoms): 11 s on 4 vCPUs (AMD EPYC).", "r²SCAN single point, 9 runs (10 atoms): from 10 s (128 k-points, light settings) to 42 s (128 k-points, spin-polarised, light settings) on 4 vCPUs (AMD EPYC), summing to 3.6 min.", "r²SCAN single point, 3 runs (20 atoms, spin-polarised, light settings): from 15 s (81 k-points) to 26 s (64 k-points) on 16 vCPUs (AMD EPYC), summing to 56 s.", "r²SCAN relaxation (10 atoms, 144 k-points, 8 steps): 21 s on 16 vCPUs (AMD EPYC).", "r²SCAN single point with band energies (10 atoms, 162 k-points, bands at 100 k-points): 13 s on 16 vCPUs (AMD EPYC).", "Together these used 39 vCPU-minutes."]}}